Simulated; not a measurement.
{"formula": "LaPmO2Cl2", "space_group": "P4mm", "property": "refractive index and optical absorption", "method": {"name": "r²SCAN by independent particles, moved to HSE06's gap, without excitons, local fields, phonons or spin–orbit coupling", "program": "our DFT code", "known_error": "We have no test with 4f electrons held in the core, and in our tests on 54 other crystals with direct gaps over 1.2 eV, it missed the refractive index measured below the gap by 3% on average."}, "notes": ["The 4f electrons of Pm are held in the core, so every transition from or to them is missing, and the real crystal can absorb light below these onsets. r²SCAN misplaces the f levels of La, so the transitions from or to them are unreliable.", "The remaining notes are on the crystal's structure and ground state.", "Pm is calculated as trivalent, with its 4f electrons held in the core, so their moment and levels are left out. Its PAW file is pslibrary's, regenerated with an added f projector that was set by agreement with VASP.", "The gap in r²SCAN is usually too narrow, but the 4f levels that are left out, above all Pr's and Tb's, can really lie inside a wide gap, and make the real one narrower still."], "structure": {"cell": {"a": 4.068, "c": 6.859}, "sites": [["La", "1a", 0, 0, 0], ["Pm", "1b", 0.5, 0.5, 0.3471], ["O", "2c", 0.5, 0, 0.1782], ["Cl", "1a", 0, 0, 0.5395], ["Cl", "1b", 0.5, 0.5, 0.7987]], "relaxed_in": "r²SCAN", "starting_structure": "a calculated one from the Open Quantum Materials Database"}, "values": {"refractive_index_at_long_wavelengths": 1.97, "electronic_permittivity": 3.87, "refractive_index_at_589_nm": 2.0, "refractive_index_at_589_nm_by_polarisation": {"across c": 2.01, "along c": 1.98}, "birefringence_at_long_wavelengths": 0.034, "birefringence_at_589_nm": 0.036, "abbe_number": 45, "onset_of_direct_absorption_at_1_per_μm_eV": 6.72, "onset_above_band_gap_eV": 0.87, "onset_of_direct_absorption_at_10_per_μm_eV": 6.83, "direct_absorption_at_589_nm_per_μm": 0, "efficiency_of_an_ideal_solar_cell_0.5_μm_thick_by_direct_absorption_percent": 0.0}, "ground_state": {"method": "r²SCAN", "program": "our DFT code", "energy_above_hull_meV_per_atom": 5, "magnetic_order_without_4f_moments": "none"}, "notes_on_the_results": {"notes": ["Every transition is moved up by 1.11 eV, which makes the least direct gap 5.84 eV, as in HSE06. That is also its band gap.", "The transition across r²SCAN's least direct gap, at Γ, is weak: its Kane energy 2|p|²/m is 0.05 eV, as a mean over polarisations (0.07 across c and 0.00 along c). That is summed over the 2 transitions within about 0.03 eV of the lowest. The first transition at that point whose mean Kane energy is 1 eV or more lies 2.07 eV higher.", "Direct absorption that is under 1 per μm, but can still matter in a thick piece, begins at the least direct gap of 5.84 eV.", "The polarisations' onsets lie close together: their spread, from where one reaches 1 per μm to where all do, is 0.01 eV.", "Up to 13 eV, the mean ε₂, smoothed by 0.1 eV, has a peak of 7.6 at 9.8 eV.", "The onsets share the error of HSE06's gap. In our tests on crystals other than halides to which it gave 4 to 6 eV, HSE06 missed 14 measured band gaps by 0.4 eV on average, nearly always too narrow, and 28 edges of absorption by as much, either way."]}, "run_times": {"this_property": ["Our DFT code, HSE06 single point with band energies (6 atoms, 75 k-points, bands at 7 k-points): 46 s on 16 vCPUs (Intel Xeon).", "Our DFT code, r²SCAN single point with independent-particle optics (6 atoms, 150 k-points, 75-point k-mesh for the optics, 64 bands, k·p interpolation between the k-points): 17 s on 4 vCPUs (AMD EPYC).", "Our DFT code, r²SCAN single point with independent-particle optics (6 atoms, 150 k-points, 1 k-point for the optics, 31 empty bands): 7 s on 4 vCPUs (AMD EPYC).", "Together these used 14 vCPU-minutes."]}}